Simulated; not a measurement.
{"formula": "Hg2TeO4", "space_group": "C2/c", "property": "effective masses", "method": {"name": "r²SCAN+rVV10 without spin–orbit coupling or phonons, as the bare bands' conductivity masses, averaged over each edge's carriers at 300 K", "program": "The DFT code and BoltzTraP2 26.3.1", "known_error": "In our tests against HSE06 with spin–orbit coupling, r²SCAN's mean masses were 8% off for the electrons of 12 semiconductors and 13% off for the holes of nine, which were mostly too light."}, "notes": ["By the lengths of its bonds it only just counts as layered, so the mass within its layers needn't be that of separate sheets.", "A carrier's mass is the harmonic mean over directions.", "The distance to the next band is the least at one k-point, among the states within 0.1 eV of the edge.", "Spin–orbit coupling on its heavy atoms can change the masses markedly.", "Coordinates of k are in the reciprocal axes of the conventional cell.", "The remaining notes are on the crystal's structure and ground state.", "The gap in r²SCAN+rVV10 is typically 20 to 30% too narrow, by our tests."], "structure": {"cell": {"a": 9.219, "b": 10.435, "c": 5.082, "beta": 108.74}, "sites": [["Hg", "8f", 0.1385, 0.1418, 0.2569], ["Te", "4e", 0, 0.5813, 0.25], ["O", "8f", 0.1205, 0.444, 0.1438], ["O", "8f", 0.1388, 0.2941, 0.7158]], "relaxed_in": "r²SCAN+rVV10", "starting_structure": "a calculated one, made by putting other elements into a structure from the Materials Project or the Crystallography Open Database and relaxing it with the learned potential PET-OMat"}, "values": {"electron_mass_mₑ": 0.49, "electron_masses_by_direction_mₑ": {"at 7° from a": 0.29, "along b": 0.71, "at 7° from the normal to the ab plane": 0.86}, "electron_mass_within_layers_mₑ": 0.43, "electron_density_of_states_mass_mₑ": 0.84, "effective_density_of_conduction_states_at_300_K_per_cm3": 1.9e+19, "conduction_bottom_at": "near k = (0.48, 0, 0.03)", "distance_to_the_next_conduction_band_eV": 1.4, "hole_mass_mₑ": 1.3, "hole_masses_by_direction_mₑ": {"along b": 0.67, "at 10° from the normal to the bc plane": 2.5, "at 10° from c": 2.6}, "hole_mass_within_layers_mₑ": 2.5, "hole_density_of_states_mass_mₑ": 2.4, "effective_density_of_valence_states_at_300_K_per_cm3": 9e+19, "valence_top_at": "near k = (0.16, 0, −0.02)", "distance_to_the_next_valence_band_eV": 0.89}, "ground_state": {"method": "r²SCAN+rVV10", "program": "dft", "energy_above_hull_meV_per_atom": 9, "magnetic_order": "none"}, "run_times": {"this_property": ["r²SCAN+rVV10 single point with band energies, 6 runs (14 atoms, 45 k-points): from 6 s (bands at 72 k-points) to 25 s (bands at 286 k-points) on 16 vCPUs, summing to 76 s.", "r²SCAN+rVV10 single point with band energies (14 atoms, 45 k-points, bands at 2 k-points): 11 s on 4 vCPUs (Intel Xeon).", "BoltzTraP2, band interpolation and Boltzmann transport (14 atoms, 2 bands, 628 irreducible k-points): 35 s on 4 vCPUs (AMD EPYC).", "Together these used 23 vCPU-minutes."]}}